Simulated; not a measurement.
{"formula": "CaBiTaO5", "space_group": "Pbca", "property": "refractive index and optical absorption", "method": {"name": "r²SCAN with spin–orbit coupling, by independent particles, with the shift that would give HSE06's gap without the coupling, and without excitons, local fields or phonons", "program": "dft", "known_error": "In our tests it missed 15 measured gaps of compounds of Tl, Pb or Bi by 0.4 eV on average, mostly too low, and eight refractive indices were 4% too high."}, "notes": ["Each transition is smeared by 0.1 eV, which limits how well an onset is placed.", "The onsets share the error of HSE06's gap. In our tests on 35 oxides of early transition metals to which it gave over 4 eV, HSE06's gap was always wider than the measured one, mostly an edge of absorption, by 1.0 eV on average.", "The remaining notes are on the crystal's structure and ground state.", "With spin–orbit coupling a gap in r²SCAN is usually too narrow, so it needn't be nearer the real one than the gap without."], "caution": "The crystal's structure or ground state is in some doubt; see the notes after the results.", "structure": {"cell": {"a": 5.482, "b": 16.082, "c": 10.413}, "sites": [["Ca", "8c", 0.0257, 0.069, 0.1342], ["Bi", "8c", 0.0431, 0.7434, 0.145], ["Ta", "8c", 0.0313, 0.5748, 0.8825], ["O", "8c", 0.0911, 0.1758, 0.6918], ["O", "8c", 0.222, 0.6387, -0.0047], ["O", "8c", 0.2158, 0.031, 0.5084], ["O", "8c", 0.2534, 0.5232, 0.7646], ["O", "8c", 0.2461, 0.6683, 0.2761]], "relaxed_in": "r²SCAN", "starting_structure": "a calculated one from the Alexandria database"}, "values": {"refractive_index_at_long_wavelengths": 2.11, "electronic_permittivity": 4.46, "refractive_index_at_589_nm": 2.18, "refractive_index_at_589_nm_by_polarisation": {"along a": 2.19, "along b": 2.19, "along c": 2.15}, "birefringence_at_long_wavelengths": 0.027, "birefringence_at_589_nm": 0.035, "abbe_number": 24, "onset_of_direct_absorption_at_1_per_μm_eV": 4.18, "onset_above_band_gap_eV": 0.15, "onset_of_direct_absorption_at_10_per_μm_eV": 4.59, "direct_absorption_at_589_nm_per_μm": 0, "efficiency_of_an_ideal_solar_cell_0.5_μm_thick_by_direct_absorption_percent": 0.0}, "ground_state": {"method": "r²SCAN", "program": "dft", "energy_above_hull_meV_per_atom": 30, "magnetic_order": "none"}, "notes_on_the_results": {"notes": ["Every transition is moved up by 0.73 eV, which without the coupling would make the least direct gap 4.36 eV, as in HSE06. The coupling narrows r²SCAN's least direct gap by 0.31 eV, to 3.32 eV, which the shift makes 4.04 eV. It narrows r²SCAN's band gap by 0.30 eV, and the same change turns the 4.33 eV in HSE06 into 4.03 eV.", "Some polarisation reaches 1 per μm at 4.15 eV, and at 4.25 eV all of them do, a spread of 0.10 eV. By axis, it is first reached at 4.25 eV along a, 4.16 eV along b and 4.15 eV along c.", "Up to 11 eV, the mean ε₂, smoothed by 0.1 eV, has a peak of 5.6 at 7.4 eV.", "Without the coupling, by the same functional and shift, absorption would reach 1 per μm at 4.54 eV, which is 0.21 eV above its band gap of 4.33 eV; the spread between polarisations would be 0.20 eV; the index at 589 nm would be 2.15; the Abbe number would be 27.4; a film's efficiency would be 0.0%.", "The remaining notes are on the crystal's structure and ground state.", "The ground state's band edges weren't searched for again with spin–orbit coupling, so its gap with that may be too wide.", "Without spin–orbit coupling, a wide gap in r²SCAN of an oxide of Bi is typically within about 10% of the measured edge of absorption."]}, "run_times": {"this_property": ["r²SCAN single point (64 atoms, 12 k-points): 6 s on 16 vCPUs (AMD EPYC).", "HSE06 single point with band energies (64 atoms, 6 k-points, bands at 7 k-points): 58 s on 32 vCPUs (Intel Xeon).", "r²SCAN+SOC single point with band energies (64 atoms, 12 k-points, with a search for the band edges over many further k-points): 39 s on 16 vCPUs (AMD EPYC).", "r²SCAN+SOC single point with independent-particle optics (64 atoms, 30 k-points, 240-point k-mesh for the optics, 1,092 bands): 41 min on 16 vCPUs (Intel Xeon).", "r²SCAN single point with independent-particle optics, 2 runs (64 atoms, 546 bands): 2.5 min (24 k-points, 12-point k-mesh for the optics, k·p interpolation between the k-points) and 6.4 min (30 k-points, 240-point k-mesh for the optics) on 16 vCPUs (Intel Xeon).", "Together these used 14 vCPU-hours."]}}